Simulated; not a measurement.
{"property": "migration barrier of a dopant or an impurity", "host": "Rh", "host_structure": "fcc", "guest": "Ru", "defect": "Ru on a site of Rh, paired with a vacancy of Rh", "definition": "The highest point of the lowest path that was found on which the guest can travel without end in at least one direction, counted from the defect's lowest form (a form is a relaxed local minimum). As for diffusion in equilibrium, the path needn't pass through that form, though a guest that starts there has to get out of it first. Only paths on which the vacancy stays within 3.9 Å of the guest's site count, so the path has any way that the vacancy needs round the guest as well as their exchange. It leaves out the energy to form the vacancy.", "method": "Plane-wave PAW DFT in our DFT code, on the host's r²SCAN lattice, with the supercell fixed and all atoms free. Forms were relaxed from many starts and joined by climbing-image elastic bands, in r²SCAN at 420 eV, in 108 sites with 2×2×2 k-points. In all it took 7 relaxations and 7 bands in r²SCAN. r²SCAN's barrier is from single points on the deciding structures, at 520 eV with 4×4×4 k-points. It has no spin polarisation. There is no zero-point, thermal, spin–orbit or added dispersion term.", "known_errors": "r²SCAN missed 10 measured activation energies of solutes in Cu and Al by 0.23 eV on average (at worst 0.56 too low). No other host was checked. The search can miss a lower form or path. A second one, with other random starts and twice the effort, moved 3 of 97 barriers by over 0.1 eV. VASP, on the same structures, came within 0.02 eV of 18 r²SCAN barriers of closed-shell defects in hosts with a gap, on average, and 0.11 at worst.", "migration_barrier_eV": {"r2SCAN": 2.24}, "r2SCAN_barrier_is_for_travel": "in all three dimensions", "highest_hop_in_which_the_guest_moves": {"top_over_the_lowest_form_eV": {"r2SCAN": 2.24}, "top_over_its_own_lower_end_in_r2SCAN_as_relaxed_eV": 2.06}, "diffusion_by_thermal_vacancies": {"about": "The activation energy is the formation energy, less the binding (positive if they attract), plus the migration barrier, all in r²SCAN.", "r2SCAN_vacancy_formation_eV": 1.81, "r2SCAN_binding_of_the_lowest_pair_eV": 0.0, "r2SCAN_activation_energy_eV": 4.05}, "directions": {"about": "These are r²SCAN's as relaxed, and those by extent count from form A. Directions and planes are in the conventional cell, and stand for their equivalents, which together may span more dimensions than one path does. All but the lowest had a lighter search, and so are upper bounds.", "r2SCAN_barriers_by_extent_of_travel_eV": {"in all three dimensions": 2.12}}, "path": {"about": "Structures and energies here are r²SCAN's as relaxed, before the final single points, and energies count from form A. A letter stands for all of a form's copies by symmetry, and a hop may be taken either way. Up to five of the lowest forms are listed, with those on the path. Other atoms than those named may lie well off their sites.", "forms": {"A": {"r2SCAN_energy_eV": 0.0, "is": "Ru on a site of Rh, with a site of Rh empty 3.8 Å from its own. Nearest to the guest are 12 Rh at 2.65 to 2.69 Å."}, "B": {"r2SCAN_energy_eV": 0.06, "is": "Ru on a site of Rh, with a site of Rh empty 2.7 Å from its own. Nearest to the guest are 11 Rh at 2.64 to 2.68 Å."}}, "hops": [{"hop": 1, "between": ["B", "A"], "largest_moves": "Rh by 2.6 Å", "r2SCAN_energies_along_it_eV": [0.06, 0.48, 1.49, 1.82, 1.44, 0.4, 0.0]}, {"hop": 2, "between": ["B", "B"], "largest_moves": "Ru by 2.7 Å", "r2SCAN_energies_along_it_eV": [0.06, 0.48, 1.6, 2.12, 1.78, 1.01, 0.34, 0.06], "is_the_highest": true}], "a_sequence_of_hops_that_repeats": [1, 2, 1], "at_the_highest_saddle": "Nearest to the guest are 4 Rh at 2.44 Å and 4 Rh at 2.90 Å."}, "r2SCAN_as_relaxed_by_sites_in_the_supercell_eV": {"108": 2.12}, "structures": {"about": "The cells are the host's r²SCAN ones. The atoms are those within 4.5 Å of the guest, in Å from it, as r²SCAN relaxed them. The saddle needn't lie beside the lowest form.", "space_group": "Fm-3m (225)", "conventional_cell_ang": [[3.8, 0.0, 0.0], [0.0, 3.8, 0.0], [0.0, 0.0, 3.8]], "supercell_ang": [[0.0, 0.0, 11.4], [11.4, 0.0, 0.0], [0.0, 11.4, 0.0]], "lowest_form": ["Ru 0.00 0.00 0.00", "Rh -1.90 1.86 0.00", "Rh -1.90 0.00 1.86", "Rh -1.90 0.00 -1.86", "Rh -1.90 -1.86 0.00", "Rh 0.02 1.89 -1.89", "Rh 0.02 1.89 1.89", "Rh 0.02 -1.89 1.89", "Rh 0.02 -1.89 -1.89", "Rh 1.91 1.89 0.00", "Rh 1.91 0.00 -1.89", "Rh 1.91 0.00 1.89", "Rh 1.91 -1.89 0.00", "Rh 0.02 3.80 0.00", "Rh 0.02 0.00 -3.80", "Rh 0.02 0.00 3.80", "Rh 0.02 -3.80 0.00", "Rh 3.84 0.00 0.00"], "highest_saddle": ["Ru 0.00 0.00 0.00", "Rh -0.97 0.97 2.02", "Rh 0.98 -0.98 2.01", "Rh -0.97 0.97 -2.02", "Rh 0.97 -0.98 -2.02", "Rh -0.89 2.76 0.00", "Rh -2.76 0.89 0.00", "Rh 2.76 -0.89 0.00", "Rh 0.89 -2.76 0.00", "Rh -2.83 -0.96 1.88", "Rh 0.96 2.83 1.88", "Rh 2.83 0.96 1.88", "Rh -2.83 -0.96 -1.89", "Rh -0.96 -2.83 1.88", "Rh 0.96 2.83 -1.89", "Rh 2.83 0.96 -1.89", "Rh -0.96 -2.83 -1.89", "Rh 2.83 2.83 0.00", "Rh -2.83 -2.83 0.00", "Rh -0.97 -0.97 3.82", "Rh 0.97 0.97 3.82", "Rh 0.97 0.97 -3.82", "Rh -0.97 -0.97 -3.82", "Rh -2.85 2.85 1.90", "Rh -2.85 2.85 -1.91", "Rh 2.85 -2.85 1.90", "Rh 2.85 -2.85 -1.91"]}, "warnings_in_any_run_including_those_set_aside": {"cutoff_below_recommended": "The cutoff of 420 eV is below the recommended 500 eV."}, "run_times": ["a stretch of the search, which is many r²SCAN relaxations and elastic bands, in our DFT code (107 atoms): 6,529 s on 16 vCPUs (AMD EPYC).", "r²SCAN single point, at the higher cutoff and on the finer mesh, in our DFT code, 4 runs (107 atoms): 359 to 435 s each on 16 vCPUs (AMD EPYC).", "r²SCAN relaxation and single point of a cell without the pair, in our DFT code, 3 runs (107 to 108 atoms): 425 to 477 s each on 16 vCPUs (AMD EPYC)."]}